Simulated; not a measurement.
{"formula": "WMoSe3S", "space_group": "P3m1", "property": "refractive index and optical absorption", "method": {"name": "r²SCAN+rVV10 by independent particles, moved to HSE06's gap, without excitons, local fields, phonons or spin–orbit coupling", "program": "dft", "known_error": "In our tests on 54 crystals with direct gaps over 1.2 eV, it missed the refractive index measured below the gap by 3% on average, while Abbe numbers were about a quarter too high, and absorption near the edge was often only half the measured."}, "notes": ["Local fields would lower the index and the absorption most for light polarised perpendicular to its layers. In our tests on four layered semiconductors, that index less the one within the layers was 0.2 to 0.6 too high, so a large birefringence may be half the real one, and a small one many times too small or of the wrong sign. If p, d or f levels of W form a band edge, spin–orbit coupling mixes them, which can brighten a weak or forbidden transition, though not one that parity forbids, and can shrink the spread between polarisations."], "caution": "Some of these results are doubtful; see the notes after them.", "structure": {"cell": {"a": 3.269, "c": 25.915}, "sites": [["W", "1a", 0, 0, 0], ["W", "1b", "1/3", "2/3", 0.2548], ["Mo", "1a", 0, 0, 0.5003], ["Mo", "1b", "1/3", "2/3", 0.7456], ["Se", "1a", 0, 0, 0.1901], ["Se", "1a", 0, 0, 0.3195], ["Se", "1a", 0, 0, 0.6812], ["Se", "1a", 0, 0, 0.8101], ["Se", "1b", "1/3", "2/3", 0.0647], ["Se", "1b", "1/3", "2/3", 0.9353], ["S", "1b", "1/3", "2/3", 0.4414], ["S", "1b", "1/3", "2/3", 0.5593]], "relaxed_in": "r²SCAN+rVV10", "starting_structure": "a calculated one from the Alexandria database"}, "values": {"refractive_index_at_long_wavelengths": 3.55, "electronic_permittivity": 12.6, "refractive_index_at_589_nm": 4.47, "refractive_index_at_589_nm_by_polarisation": {"across c": 4.94, "along c": 3.38}, "birefringence_at_long_wavelengths": 0.746, "birefringence_at_589_nm": 1.558, "abbe_number": null, "onset_of_direct_absorption_at_1_per_μm_eV": 1.69, "onset_above_band_gap_eV": 1.08, "onset_of_direct_absorption_at_10_per_μm_eV": 2.09, "direct_absorption_at_589_nm_per_μm": 11, "efficiency_of_an_ideal_solar_cell_0.5_μm_thick_by_direct_absorption_percent": 7.0}, "ground_state": {"method": "r²SCAN+rVV10", "program": "dft", "energy_above_hull_meV_per_atom": 26, "magnetic_order": "none"}, "notes_on_the_results": {"notes": ["Every transition is moved up by 0.21 eV, which makes the least direct gap 0.71 eV, as in HSE06. The band gap in HSE06 is 0.62 eV, and without phonons nothing is absorbed between the two.", "The transition across r²SCAN+rVV10's least direct gap, at K, is forbidden or nearly so: its Kane energy 2|p|²/m is under 0.01 eV. The first transition at that point whose mean Kane energy is 1 eV or more lies 1.00 eV higher.", "Direct absorption that is under 1 per μm, but can still matter in a thick piece, begins at the least direct gap of 0.71 eV.", "Some polarisation reaches 1 per μm at 1.69 eV, and at 2.31 eV all of them do, a spread of 0.62 eV. By axis, it is first reached at 1.69 eV across c and 2.31 eV along c.", "Up to 8 eV, the mean ε₂, smoothed by 0.1 eV, has peaks of 16 at 3.1 eV and 14 at 4.7 eV.", "Light of 589 nm lies above the direct gap, so the index there is the real part of a complex one, which we haven't tested and which can change fast with the wavelength. The mean index rises by 0.2838 from 656 to 486 nm, for an Abbe number of 12.3, which doesn't count, since the crystal absorbs at or near those wavelengths.", "Sunlight (AM1.5G) offers 61.5 mA/cm² above the band gap of 0.62 eV, of which a film 500 nm thick on a mirror, with no reflection at its front, absorbs 23.6 by direct transitions. With only the radiative loss of a perfect absorber with that gap, a film's efficiency would be 7.0%.", "Spin–orbit coupling, which is left out, narrows the least direct gap by 0.25 eV, and may move the onsets by as much. A solar cell's efficiency could be far from this one.", "The onsets share the error of HSE06's gap. In our tests on 27 semiconductors to which it gave under 1 eV, HSE06 missed the measured gap by 0.2 eV on average.", "The remaining notes are on the crystal's structure and ground state.", "The crystal's relaxation moved far from the starting structure.", "In r²SCAN+rVV10, a gap as narrow as this crystal's is often half the real one, or less."]}, "run_times": {"this_property": ["HSE06 single point with band energies (12 atoms, 144 k-points, bands at 2 k-points): 77 s on 16 vCPUs (AMD EPYC).", "HSE06 single point (12 atoms, 144 k-points): 41 s on 16 vCPUs (AMD EPYC).", "r²SCAN+rVV10 single point with independent-particle optics (12 atoms, 144 k-points, 149 bands, k·p interpolation between the k-points): 77 s on 4 vCPUs (AMD EPYC).", "r²SCAN+rVV10 single point with independent-particle optics (12 atoms, 144 k-points, 1 k-point for the optics, 35 empty bands): 56 s on 4 vCPUs (AMD EPYC).", "Together these used 40 vCPU-minutes."]}}